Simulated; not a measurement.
{"material": "Fd-3m LaRu₂(111) on Pa-3 PdSb₂(111)", "family": "joints between two conductors", "design": {"substrate": "PdSb2", "film": "LaRu2", "fit": 1}, "method": "One abrupt interface between two stoichiometric slabs in vacuum, at 0 K, with the film strained to the substrate. Indices are on the axes of each space group's standard setting. Each crystal was relaxed beforehand in r²SCAN+rVV10 in VASP. The learned potential PET-MAD ranked its faces and endings, and with D3 chose the arrangement, and but for magnetic metals and some other magnets set the film's thinning and inner displacements and each slab's far face, which DFT holds as they are. r²SCAN+rVV10 in our DFT code (PAW, 480 eV, dipole correction) relaxed up to 6 Å on each side of the interface, and the same atoms of each slab alone, for up to three pairs of endings. The values are those of the pair with the highest work of separation less the cost of its two cuts, which is the potential's less what the bare slabs gain in DFT.", "check_against_measurements": {"summary": "The works were compared with published values for 30 pairs. The 6 pairs of solid elements, whose values rest on estimated surface energies, were 0.27 J/m² off (root mean square), but the 24 of a metal on a carbide, nitride or boride, mostly measured as liquid drops and then raised by 28% (the median by which the solid metals' calculated surface energies exceed their liquids' measured surface tensions), were 1.3 J/m² too high on average, and their differences hardly beat predicting none (1.15 against 1.26 J/m²). The work functions of 41 faces, nearly all of elements, were 0.31 eV off, and 0.11 eV too low on average. Works between other compounds, and the distance, are unchecked. About a fifth of the library was added after this comparison: most of its magnets, ordered alloys and semimetals, every crystal of over 24 atoms, and those with Pr, Nd or a noble gas.", "properties": {"work of separation": {"bar": "missed, with an error in a change of 1.18 J/m², against a bar of 0.45 and 1.44 for predicting no change", "least_change_taken_as_resolved": "1.45 J/m²"}, "contact potential": {"bar": "missed, with an error in a change of 0.41 eV, against a bar of 0.30 and 0.82 for predicting no change", "least_change_taken_as_resolved": "0.45 eV"}}}, "warnings": ["Nothing tests how far the two crystals would react in time, or whether this interface could be grown. Other faces, endings or oxygen contents can give very different values."], "caution": "Some of these results are doubtful; see the notes after them.", "substrate": {"formula": "PdSb2", "space_group": "Pa-3", "lattice_lengths_A": [6.495, 6.495, 6.495], "face": "(111)", "cells_in_the_ending": 1, "outer_planes_before_relaxing": "Sb₃, Sb₃ at 0.9 Å, Sb at 1.9 Å, Pd₄ at 2.3 Å", "on_the_relaxed_bare_face": "each element's outermost atom lies at a depth of 0.0 Å for Sb and 2.3 Å for Pd", "bare_work_function_eV": 4.64}, "film": {"formula": "LaRu2", "space_group": "Fd-3m", "lattice_lengths_A": [7.657, 7.657, 7.657], "face": "(111)", "cells_in_the_ending": 1, "outer_planes_before_relaxing": "Ru, La at 0.6 Å, Ru₃ at 2.2 Å", "on_the_relaxed_bare_face": "each element's outermost atom lies at a depth of 0.0 Å for Ru and 0.0 Å for La", "note": "The lattice lengths are the unstrained crystal's, and the bare levels the strained film's.", "bare_work_function_eV": 2.78}, "fit": "3 cells of LaRu₂(111) on 1 of PdSb₂(111), with [1-21] along [10-1], in 73.1 Å² and 102 atoms; the film is strained by −2.1% and −2.1% in the plane and +3.9% along its normal", "values": {"work_of_separation_J_per_m2": 2.74, "shortest_distance_across_A": 2.57, "contact_potential_eV": -1.87}, "standard_errors": {"work_of_separation_J_per_m2": 0.01, "contact_potential_eV": 0.03}, "definitions": {"work_of_separation_J_per_m2": "The energy to part the interface into two relaxed slabs, with the film still strained.", "shortest_distance_across_A": "The shortest distance between an atom of the substrate and one of the film.", "contact_potential_eV": "The film's work function less the substrate's, on the bare faces that join.", "standard_errors": "Rough allowances for tied endings, a field in a slab, charge in r²SCAN's bands or a semimetal's gap on the k-mesh. They aren't statistical, and leave out the method's own error."}, "search": ["the learned potential PET-MAD, with D3's dispersion, relaxed 96 placings of 6 pairs of endings, and has a work of separation of 2.99 J/m² for this one", "PdSb₂ ends, before relaxing and in one cell of its face, in Sb₃, Sb₃ at 0.9 Å, Sb at 1.9 Å, Pd₄ at 2.3 Å", "LaRu₂ ends, before relaxing and in one cell of its face, in Ru, La at 0.6 Å, Ru₃ at 2.2 Å"], "other_endings": ["in the same DFT with PdSb₂ ending in Sb, Pd₄ at 0.5 Å, Sb at 0.9 Å, Sb₃ at 1.9 Å, which ranks 0.00 J/m² behind: contact potential −1.92 eV and work of separation 2.71 J/m², with a bare work function of 4.69 eV for PdSb₂ and Ru–Sb nearest across (its joined cell's furthest atom, of Pd, moved 1.85 Å; less sure, for a rearranged joined cell, a rearranged bare slab and the start of a reaction or of mixing)", "in the same DFT with PdSb₂ ending in Pd₄, Sb at 0.5 Å, Sb₃ at 1.4 Å, Sb₃ at 2.3 Å, which ranks 0.28 J/m² behind: contact potential −1.81 eV and work of separation 2.54 J/m², with a bare work function of 4.59 eV for PdSb₂ and Ru–Sb nearest across (its joined cell's furthest atom, of Pd, moved 2.70 Å; less sure, for a rearranged joined cell, a rearranged bare slab and the start of a reaction or of mixing)", "another pair of endings ties with the first, in this ranking or in the potential's alone, so its values could have come first"], "bonding": "shortest distance across 2.57 Å (Ru–Sb, the film's atom first); contacts within 1.17 times their covalent radii and 0.7 Å of both atoms' shortest: Ru–Sb 23.3 per nm² at 2.57–2.98 Å, La–Sb 12.3 per nm² at 3.06–3.67 Å, La–Pd 1.4 per nm² at 3.74 Å", "structure": {"cell_A": [[9.185, 0.0, 0.0], [-4.593, 7.954, 0.0], [0.0, 0.0, 43.2]], "symbols": "Sb Pd Pd Pd Pd Sb Sb Sb Sb Sb Sb Sb Sb Pd Pd Pd Pd Sb Sb Sb Sb Sb Sb Sb Sb Pd Pd Pd Pd Sb Sb Sb Sb Sb Sb Sb Sb Pd Pd Pd Pd Sb Sb Sb Sb Sb Sb Sb La Ru Ru Ru La Ru La Ru Ru Ru La Ru La Ru Ru Ru La Ru La Ru Ru Ru La Ru La Ru Ru Ru La Ru La Ru Ru Ru La Ru La Ru Ru Ru La Ru La Ru Ru Ru La Ru La Ru Ru Ru La Ru", "substrate_atoms": 48, "positions_from_the_learned_potential_A": [[4.59, 7.95, 7.5], [0.0, 5.3, 8.08], [4.59, 5.36, 8.07], [2.24, 1.29, 8.07], [6.95, 1.29, 8.07], [4.59, 2.64, 8.15], [1.28, 3.39, 9.23], [1.01, 7.36, 9.23], [-2.29, 5.14, 9.23], [-1.03, 2.02, 10.25], [3.36, 6.06, 10.25], [-2.33, 7.83, 10.25], [4.59, 2.65, 11.03], [0.0, 0.0, 11.7], [4.59, 0.01, 11.65], [6.88, 3.96, 11.65], [2.31, 3.98, 11.65], [0.0, 5.3, 12.1], [-3.43, 5.97, 13.05], [1.14, 2.0, 13.05], [2.3, 7.94, 13.05], [3.43, 4.63, 14.0], [3.46, 0.66, 14.0], [6.89, 2.67, 14.0], [0.0, 5.3, 14.95], [4.59, 2.65, 15.4], [-0.0, 2.65, 15.4], [2.3, 6.63, 15.4], [-2.3, 6.63, 15.4], [4.59, 7.95, 15.85], [5.75, 0.68, 16.78], [5.79, 4.6, 16.73], [2.29, 2.62, 16.78], [-1.19, 7.34, 17.77], [-1.11, 3.3, 17.81], [2.21, 5.29, 17.72], [0.0, 0.02, 18.74], [-0.02, 5.35, 19.26], [4.54, 5.24, 18.91], [2.28, 1.37, 19.13], [6.9, 1.3, 19.08], [4.59, 2.38, 20.02], [1.08, 3.27, 20.61], [1.15, 7.45, 20.54], [-2.48, 5.63, 20.32], [6.74, 3.19, 22.76], [3.4, 5.52, 21.18], [2.2, 0.35, 22.74], [2.17, 0.54, 35.7], [4.45, 7.15, 34.15], [-0.14, 1.87, 34.14], [-2.46, 5.84, 34.14], [2.15, 0.53, 32.37], [8.26, 0.53, 31.9], [5.21, 5.84, 31.26], [7.52, 1.84, 29.56], [2.91, 7.14, 29.55], [0.62, 0.52, 29.55], [5.23, 5.87, 27.82], [2.19, 0.51, 27.3], [8.29, 0.55, 26.54], [6.09, 4.54, 25.03], [-3.23, 7.03, 25.01], [3.63, 5.93, 24.91], [8.1, 0.28, 22.79], [5.64, 5.76, 22.73], [6.76, 3.19, 35.7], [4.45, 1.85, 34.15], [4.45, 4.52, 34.14], [6.73, 0.53, 34.14], [6.74, 3.18, 32.37], [3.67, 3.18, 31.9], [5.21, 0.54, 31.26], [2.93, 4.5, 29.56], [2.91, 1.84, 29.55], [5.22, 3.18, 29.55], [5.27, 0.51, 27.82], [6.73, 3.16, 27.3], [3.73, 3.24, 26.72], [1.5, 7.18, 24.87], [5.9, 1.78, 25.0], [3.7, 0.56, 25.02], [3.46, 3.33, 23.3], [4.95, 0.97, 22.6], [2.17, 5.84, 35.7], [-0.14, 4.5, 34.15], [-0.14, 7.17, 34.14], [2.13, 3.19, 34.14], [2.15, 5.83, 32.37], [-0.92, 5.83, 31.9], [0.62, 3.19, 31.26], [-1.66, 7.15, 29.56], [-1.69, 4.49, 29.55], [0.62, 5.83, 29.55], [0.62, 3.17, 27.9], [2.18, 5.8, 27.24], [-0.83, 5.9, 26.63], [1.46, 1.78, 25.12], [1.32, 4.39, 25.13], [-0.95, 3.28, 25.13], [-0.21, 5.72, 22.92], [0.34, 2.62, 23.0]], "relaxed_positions_A": [[4.59, 7.95, 7.5], [0.0, 5.3, 8.08], [4.59, 5.36, 8.07], [2.24, 1.29, 8.07], [6.95, 1.29, 8.07], [4.59, 2.64, 8.15], [1.28, 3.39, 9.23], [1.01, 7.36, 9.23], [-2.29, 5.14, 9.23], [-1.03, 2.02, 10.25], [3.36, 6.06, 10.25], [-2.33, 7.83, 10.25], [4.59, 2.65, 11.03], [0.0, 0.0, 11.7], [4.59, 0.01, 11.65], [6.88, 3.96, 11.65], [2.31, 3.98, 11.65], [0.0, 5.3, 12.1], [-3.43, 5.97, 13.05], [1.14, 2.0, 13.05], [2.3, 7.94, 13.05], [3.43, 4.63, 14.0], [3.46, 0.66, 14.0], [6.89, 2.67, 14.0], [0.0, 5.3, 14.95], [4.59, 2.65, 15.4], [0.0, 2.65, 15.4], [2.3, 6.63, 15.4], [-2.3, 6.63, 15.4], [4.59, 7.95, 15.85], [5.82, 0.74, 16.77], [5.77, 4.63, 16.74], [2.31, 2.61, 16.81], [-1.1, 7.35, 17.68], [-1.12, 3.35, 17.8], [2.23, 5.29, 17.71], [-0.02, 0.06, 18.72], [-0.0, 5.4, 19.23], [4.55, 5.29, 18.94], [2.29, 1.28, 19.13], [6.91, 1.36, 19.11], [4.56, 2.39, 20.06], [1.05, 3.25, 20.6], [1.21, 7.48, 20.57], [-2.47, 6.05, 20.25], [6.71, 3.15, 22.71], [3.45, 5.5, 21.23], [2.12, 0.39, 22.76], [2.12, 0.43, 35.8], [4.41, 7.04, 34.25], [-0.19, 1.76, 34.24], [-2.5, 5.73, 34.24], [2.1, 0.42, 32.47], [8.22, 0.42, 32.0], [5.17, 5.73, 31.36], [7.48, 1.74, 29.66], [2.86, 7.03, 29.65], [0.58, 0.42, 29.65], [5.2, 5.77, 27.98], [2.14, 0.48, 27.36], [8.18, 0.46, 26.74], [6.13, 4.4, 25.07], [-3.26, 6.95, 25.0], [3.7, 5.81, 25.08], [7.99, 0.16, 23.13], [5.72, 5.73, 22.77], [6.72, 3.08, 35.8], [4.41, 1.74, 34.25], [4.41, 4.41, 34.24], [6.68, 0.43, 34.24], [6.7, 3.08, 32.47], [3.63, 3.08, 32.0], [5.17, 0.43, 31.36], [2.89, 4.39, 29.66], [2.86, 1.73, 29.65], [5.17, 3.07, 29.65], [5.19, 0.42, 27.99], [6.64, 3.11, 27.33], [3.65, 3.14, 26.8], [1.42, 7.07, 25.04], [5.83, 1.75, 25.01], [3.7, 0.53, 25.0], [3.39, 3.34, 23.4], [4.91, 0.96, 22.65], [2.12, 5.74, 35.8], [-0.18, 4.39, 34.25], [-0.19, 7.06, 34.24], [2.09, 3.08, 34.24], [2.1, 5.73, 32.47], [-0.96, 5.73, 32.0], [0.58, 3.08, 31.36], [-1.71, 7.04, 29.66], [-1.73, 4.38, 29.65], [0.58, 5.72, 29.65], [0.55, 3.12, 28.0], [2.17, 5.73, 27.33], [-0.88, 5.85, 26.68], [1.32, 1.58, 25.2], [1.28, 4.36, 25.14], [-0.89, 3.15, 25.08], [-0.25, 5.69, 22.96], [0.28, 2.54, 22.94]], "largest_force_eV_per_A": 0.051}, "notes_on_the_results": {"warnings": ["The joined cell has rearranged, moving an atom of Sb in PdSb₂ by 2.1 Å, and another search could end elsewhere.", "The crystals have begun to react or mix, and the values include that. These atoms have lost at least half of their shortest bonds to their own crystal, and are bonded to the other: 2 Sb of PdSb₂ (from Pd to Ru)."]}, "run_times": ["structure search with the learned potential PET-MAD and D3 (102 atoms): 373 s on 16 vCPUs (AMD EPYC).", "r²SCAN+rVV10 relaxation of a slab in our DFT code, 6 runs (48 to 102 atoms): 106 to 1,037 s each on 16 vCPUs (Intel Xeon).", "r²SCAN+rVV10 single point of a slab in our DFT code, 2 runs (54 to 102 atoms): 288 to 1,656 s each on 16 vCPUs (Intel Xeon).", "r²SCAN+rVV10 single point of a slab in our DFT code, 5 runs (48 to 102 atoms): 80 to 452 s each on 16 vCPUs (AMD EPYC, Intel Xeon).", "r²SCAN+rVV10 relaxation of a slab in our DFT code (54 atoms): 1,088 s on 16 vCPUs (Intel Xeon)."]}